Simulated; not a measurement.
{"formula": "NdCoAsO", "space_group": "P4/nmm", "property": "plasma frequency and Fermi velocity", "method": {"name": "r²SCAN", "program": "Our DFT code and BoltzTraP2 26.3.1", "known_error": "In our tests on 28 metals, its plasma frequencies missed the measured ones by 13% in the median and were mostly too high, most of all in the magnets Fe and FeSn, at 1.7 and 2.6 times the measured."}, "notes": ["BoltzTraP2 interpolated the bands from 369 irreducible k-points. The sums over the Fermi surface are at 300 K, without spin–orbit coupling. The plasma frequency is Drude's, unscreened. All electrons are taken to have one mean free path λ, which isn't calculated. Correlations that make electrons heavier are left out.", "These are the figures of the magnetic order that is given, and can change much with that order.", "The remaining notes are on the crystal's structure and ground state.", "Nd is calculated as trivalent, with its 4f electrons held in the core, so their moment and levels are left out. Its PAW file is pslibrary's, regenerated with an added f projector that was set by agreement with VASP.", "r²SCAN can give a metal moments that are too large, or that the real one lacks, and can choose the wrong order."], "caution": "The crystal's structure or ground state is in some doubt; see the notes after the results.", "values": {"plasma_frequency_eV": 3.38, "rms_fermi_velocity_1e5_m_per_s": 5.6, "resistivity_times_mean_free_path_1e-16_ohm_m2": 24.2, "lowest_plasma_frequency_eV": 0.51, "highest_plasma_frequency_eV": 4.12, "resistivity_times_mean_free_path_along_best_axis_1e-16_ohm_m2": 16.3, "resistivity_times_mean_free_path_along_worst_axis_1e-16_ohm_m2": null, "spin_polarisation_of_current_percent": 42}, "structure": {"origin_choice": 2, "cell": {"a": 4.004, "c": 8.262}, "sites": [["Nd", "2c", 0.25, 0.25, 0.3554], ["Co", "2a", 0.75, 0.25, 0], ["As", "2c", 0.25, 0.25, 0.8601], ["O", "2b", 0.75, 0.25, 0.5]], "relaxed_in": "r²SCAN", "starting_structure": "a calculated one from the Materials Project"}, "ground_state": {"method": "r²SCAN", "program": "our DFT code", "energy_above_hull_meV_per_atom": 0, "magnetic_order_without_4f_moments": "ferromagnetic", "kind_of_order_is_decided_in_this_method": false}, "notes_on_the_results": {"notes": ["The plasma frequency is 4.12 eV in the ab plane and 0.51 along c, with a root mean square of 3.38.", "The resistivity times λ is 16.3 × 10⁻¹⁶ Ω m² in the ab plane and 1000 along c, with a harmonic mean of 24.2. A product of over 999 isn't given as a value, since it is only rough, and the k-mesh's noise can make it far too low.", "The mean plasma frequency is 2.85 eV for the majority spin and 1.82 eV for the minority spin, which add in squares. In these sums the two spins have 0.16 and 0.07 states per eV and atom, with root-mean-square velocities of 5.73 and 5.32 × 10⁵ m/s. With one relaxation time, the current's spin polarisation is 42%, in favour of the majority spin.", "The remaining notes are on the crystal's structure and ground state.", "The magnetic order is undecided, since the lowest states are too close to rank with confidence."]}, "run_times": {"this_property": ["Our DFT code, r²SCAN single point with band energies, 5 runs (8 atoms, 800 k-points, spin-polarised): from 14 s (bands at 160 k-points) to 21 s (bands at 320 k-points) on 16 vCPUs (AMD EPYC), summing to 88 s.", "BoltzTraP2, band interpolation and Boltzmann transport, 3 runs (8 atoms, 9 bands): from 4 s (160 irreducible k-points) to 5 s (369 irreducible k-points) on 4 vCPUs (AMD EPYC), summing to 14 s.", "Together these used 24 vCPU-minutes."]}}